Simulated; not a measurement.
{"formula": "NaErS2", "space_group": "R-3m", "property": "point defect", "of": {"defect": "interstitial H"}, "method": {"name": "DD-RSH-CAM supercell at one k-point, with the atoms held where r²SCAN left them after a search in PBEsol, and corrected for its size", "program": "VASP 6.6.1, with our DFT code for the band gap and the permittivities, and pydefect 0.10.1 for the correction", "known_error": "Hydrogen's levels were 0.13 eV from measured ones on average in eight semiconductors, though in wide gaps it came out deep where a shallow state is also seen."}, "notes": ["Charges from +1 to −1 were calculated, in a supercell of 48 atoms whose images lie 10.5 Å apart. There, at one mean-value k-point, away from Γ, VASP relaxed ten defect structures with PBEsol, and then, with r²SCAN, the best at each charge that the defect held. A relaxation stops, often at its first step in the second functional, once it is predicted to gain under 4 meV more in the first or 8 meV in the second, and that gain is counted. One that runs out of steps may have up to 50 meV left. The size correction (after Kumagai and Oba) uses a static permittivity of 8.4 to 14.3 by axis.", "Only its likeliest places were calculated, so a lower one may have been missed. Only the nearest neighbours are listed, so longer bonds may be left out.", "The remaining notes are on the crystal's structure and ground state.", "Er is calculated as trivalent, with its 4f electrons held in the core, so their moment and levels are left out. Its PAW file is pslibrary's, regenerated with an added f projector that was set by agreement with VASP.", "The gap in r²SCAN is usually too narrow, but the 4f levels that are left out, above all Pr's and Tb's, can really lie inside a wide gap, and make the real one narrower still."], "caution": "The crystal's structure or ground state is in some doubt; see the notes after the results.", "structure": {"cell": {"a": 3.931, "c": 19.821}, "sites": [["Na", "3a", 0, 0, 0], ["Er", "3b", 0, 0, 0.5], ["S", "6c", 0, 0, 0.2421]], "relaxed_in": "r²SCAN", "starting_structure": "a measured one from the Crystallography Open Database"}, "values": {"host_band_gap_eV": 3.93, "stable_charges": [1, -1], "transition_levels": [{"charges": "+1/-1", "above_valence_band_eV": 2.58, "below_conduction_band_eV": 1.35}]}, "ground_state": {"method": "r²SCAN", "program": "our DFT code", "energy_above_hull_meV_per_atom": 0, "magnetic_order_without_4f_moments": "none"}, "notes_on_the_results": {"notes": ["VASP then ran DD-RSH-CAM on four of the defect's structures and on the perfect cell, with the atoms held. Those are the states that were stable in r²SCAN or might become so, and the hybrid hasn't tested any other charge. The valence-band top is the perfect cell's highest level, moved by r²SCAN's step from its k-point to the true top, and the gap of 3.9 eV is DD-RSH-CAM's by our DFT code. The 4f electrons of Er are held in the core, so any band edge, level or trapping that they would bring is left out. DD-RSH-CAM's share of exact exchange falls from 100% at short range to 21% at long range, which is the inverse of the crystal's electronic permittivity, and is half way between at 0.4 Å.", "As the Fermi level rises through the gap, the defect's charge goes from +1 to −1. (+1/−1) lies 2.58 eV above the valence-band top and 1.35 eV below the conduction-band bottom. It takes more than one electron at once (negative U), and there the charge 0 lies 0.72 eV higher.", "Counting from the valence-band top, the study from r²SCAN's energies, in HSE06's gap of 3.3 eV, has (+1/−1) at 2.08 eV. That puts (+1/−1) 1.17 eV below HSE06's conduction-band bottom.", "At a charge of +1, it has 1 S at 1.38 Å. At a charge of −1, it has 3 Er at 2.16 Å, 4 S at 2.49 to 2.59 Å and 1 Na at 2.55 Å.", "The remaining notes are on the crystal's structure and ground state.", "Learned potentials relaxed some other structures of this formula and put them higher, and DFT didn't calculate them, so one may still be lower."]}, "run_times": {"this_property": ["Our DFT code, r²SCAN DFPT permittivity and Born charges with their ground state (4 atoms, 108 k-points, 256-point k-mesh for the field's response in a reduced basis, 400-point k-mesh for the sum of the electric susceptibility): 55 s on 4 vCPUs (AMD EPYC).", "Our DFT code, RPA@r²SCAN dielectric matrix at one q-point with its ground state (4 atoms, 4 k-points, 794 empty bands, 150 eV screening cutoff): 9 s on 4 vCPUs (Intel Xeon).", "Our DFT code, DD-RSH-CAM single point (4 atoms, 108 k-points): 23 s on 16 vCPUs (Intel Xeon).", "Our DFT code, DD-RSH-CAM's screened stand-in single point with band energies (4 atoms, 108 k-points, bands at 1 k-point): 23 s on 16 vCPUs (Intel Xeon).", "Our DFT code, r²SCAN single point (4 atoms, 108 k-points): 6 s on 4 vCPUs (Intel Xeon).", "Our DFT code, HSE06 single point with band energies (4 atoms, 108 k-points, bands at 1 k-point): 15 s on 16 vCPUs (Intel Xeon).", "Our DFT code, r²SCAN single point with band energies (4 atoms, 256 k-points, bands at 4 k-points): 7 s on 4 vCPUs (Intel Xeon).", "Our DFT code, r²SCAN DFPT Γ-point phonons, permittivity and Born charges with their ground state (4 atoms, 108 k-points, 256-point k-mesh for the field's response in a reduced basis, 400-point k-mesh for the sum of the electric susceptibility): 86 s on 4 vCPUs (AMD EPYC).", "pydefect, finite-size charge corrections, 16 runs: 2 to 4 s each on 4 vCPUs, summing to 41 s.", "Its runs, timed or not, include those on the perfect crystal, and the semilocal search for the defect's structures."]}}